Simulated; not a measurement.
{"formula": "Cu2GaAlTe4", "space_group": "I-4", "property": "point defect", "of": {"defect": "Al on Ga's site"}, "method": {"name": "r²SCAN+rVV10 supercell at one k-point, searched from several starting structures in PBEsol, corrected for its size, and set against HSE06's band edges", "program": "VASP 6.6.1, with our DFT code for the band edges and the permittivity, and pydefect 0.10.1 for the correction", "known_error": "This sort of defect wasn't checked systematically, but donors' levels deeper than 0.1 eV were 0.4 eV from measured ones on average, and anion vacancies' 0.6 eV; formation energies were 0.5 eV off for Schottky and Frenkel pairs, nearly all in halides, and a like calculation of neutral oxygen vacancies was 0.8 eV off."}, "notes": ["Charges from +2 to −2 were calculated, in a supercell of 48 atoms whose images lie 11.2 Å apart. There, at one mean-value k-point, away from Γ, VASP relaxed 13 defect structures with PBEsol, and then, with r²SCAN+rVV10, the best at each charge that the defect held. A relaxation stops, often at its first step in the second functional, once it is predicted to gain under 4 meV more in the first or 8 meV in the second, and that gain is counted. One that runs out of steps may have up to 50 meV left. The size correction (after Kumagai and Oba) uses a static permittivity of 11.4 to 12.0 by axis.", "An electron that might trap itself beside it wasn't sought. Only the nearest neighbours are listed, so longer bonds may be left out.", "The remaining notes are on the crystal's structure and ground state.", "r²SCAN+rVV10 puts Cu's and Ag's filled d levels too high, so such a compound's gap is typically 0.6 to 1.1 eV too narrow, and can close.", "With spin–orbit coupling a gap in r²SCAN+rVV10 is usually too narrow, so it needn't be nearer the real one than the gap without."], "caution": "Some of these results are doubtful; see the notes after them.", "structure": {"cell": {"a": 6.009, "c": 11.95}, "sites": [["Cu", "2a", 0, 0, 0], ["Cu", "2c", 0, 0.5, 0.25], ["Ga", "2b", 0, 0, 0.5], ["Al", "2d", 0, 0.5, 0.75], ["Te", "8g", 0.2395, 0.2497, 0.1253]], "relaxed_in": "r²SCAN+rVV10", "starting_structure": "a calculated one from the Open Quantum Materials Database"}, "values": {"host_band_gap_eV": 1.59, "stable_charges": [0], "transition_levels": [], "formation_energy_with_fermi_level_at_valence_band_top_eV": {"0": 0.0}, "formation_energy_with_fermi_level_in_mid_gap_eV": 0.0, "growth_for_these_energies": {"favours_the_defect": "most", "chemical_potentials_from_elements_at_0_K_eV": {"Al": -1.31, "Ga": -1.0}, "in_equilibrium_with": ["solid CuAlTe₂ from the Materials Project"]}}, "ground_state": {"method": "r²SCAN+rVV10", "program": "our DFT code", "energy_above_hull_meV_per_atom": 1, "magnetic_order": "none"}, "notes_on_the_results": {"notes": ["Aligned by the mean electrostatic potential, HSE06's valence-band top lies 0.43 eV below r²SCAN+rVV10's, and its conduction-band bottom 0.18 eV above r²SCAN+rVV10's, whose gap is 0.98 eV with the supercell's settings. These values leave out spin–orbit coupling, which narrows the ground state's gap by 0.16 eV. Unless it is said below, a deep level stays put while those edges move, so its depth changes by that edge's shift.", "The defect is neutral at every Fermi level, with no level in the gap.", "At a charge of 0, it has 4 Te at 2.63 Å, where Ga had 4 Te at 2.64 Å.", "With the Fermi level at the valence-band top, the formation energy is 4.20 eV at a charge of −2. By these runs that charge is never stable, and in a larger cell the defect may not keep it."]}, "run_times": {"this_property": ["Our DFT code, r²SCAN single point, 2 runs (8 atoms): 13 s (4×4×4 k-mesh) and 22 s (200 k-points) on 4 vCPUs.", "Our DFT code, r²SCAN single point with band energies, 3 runs (8 atoms): from 12 s (5×5×5 k-mesh, bands at 4 k-points) to 27 s (4×4×4 k-mesh, bands at 62 k-points) on 4 vCPUs (AMD EPYC), summing to 55 s.", "Our DFT code, HSE06 single point with band energies (8 atoms, 75 k-points, bands at 4 k-points): 96 s on 16 vCPUs (AMD EPYC).", "Our DFT code, r²SCAN DFPT Γ-point phonons, permittivity and Born charges with their ground state (8 atoms, 5×5×5 k-mesh, 8×8×8 k-mesh for the density and further k-points of its own for the field's response): 89 s on 16 vCPUs (AMD EPYC).", "pydefect, finite-size charge corrections, 13 runs: 2 to 4 s each on 4 vCPUs, summing to 28 s.", "Its runs, timed or not, include those on the perfect crystal, and any on an element, but not those behind its hull of competing phases."]}}